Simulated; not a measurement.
{"molecule": "SnH3I", "what": "The cross section and rate for the ionisation of trihydridoiodotin by electrons, with its polarisability, in the gas", "formula": "H3ISn", "about": "Each species is calculated as one molecule in vacuum, in its lowest form found. Molecules are chosen to fill series, and some have never been made.", "series": ["The ions of MH3I, in the gas", "The ions of SnIX3, in the gas", "The ions of SnH3X, in the gas", "The ions of SnHₙI, in the gas", "The ions of SnH₄₋ₙIₙ, in the gas"], "method": {"structure": "The lowest form found of the neutral, a singlet, from starts that the learned potential OrbMol-v2 proposed. It was relaxed in ωB97X-D3(BJ), in PySCF.", "cross_section": "The binary-encounter-Bethe (BEB) model of Kim and Rudd (Phys. Rev. A 50, 3954), a formula with no fitted constant, on the binding and kinetic energies of Hartree–Fock orbitals from PySCF 2.15.1. Those are in def2-TZVP. The level with the largest share (92%) of the orbital that ωB97X-D3(BJ)'s ion lacks is moved to ωB97M-V's vertical ionisation energy, as is any that lies above that, and the others keep Hartree–Fock's energies, which are often too deep. The rates depend strongly on those levels, so they're rougher than the peak. It's the total over all the ions that a collision gives, but leaves out excitation followed by autoionisation. Orbitals of like energies are listed together. Atoms beyond Ne have that basis uncontracted, and SBKJC core potentials, after Huo and Kim (Chem. Phys. Lett. 319, 576). Ionisation from those cores is left out.", "on_G₀W₀'s_levels": "The same sum, on ωB97X-D3(BJ)'s orbitals in that basis, with their binding energies from PySCF's G₀W₀ (density-fitted, by analytic continuation), and with no level moved. Each estimates a band of the photoelectron spectrum, without spin–orbit coupling, though beyond about 20 eV a real band often breaks up into satellites. Levels that DFT puts deeper than 40 eV only keep DFT's energies, and are marked so. A level's make-up is Löwdin's, in the free atoms' orbitals.", "dipole_and_polarisability": "ωB97M-V without its VV10 term, in PySCF, with all electrons in x2c-TZVPPall and diffuse functions. The polarisability is the electronic part alone, from the dipole in small static fields."}, "checks_against_measurements": ["On 13 measured peak cross sections of main-group molecules (etchants, CO2 and halides of Si, Ga, Ge and Sn), BEB on Hartree–Fock's levels is off by a mean of 1.54 Å² (20.6%), and it misses the limits that were set beforehand (20% in values, 50% in their differences, and 85% of those with the right sign). Its mean signed error is -9.8%, and its largest is 3.71 Å². Its differences between related molecules are 38% off, and 10 of the 11 that are clearly not zero have the right sign. On those 13, BEB on G₀W₀'s levels is off by 22.7%, and misses the limits too. On 7 more (alcohols, oxides of nitrogen and C2H2), which are too few to judge, the two are off by 12.5% and 20.6%, or 16.1% and 19.5% with a rough value for SiMe4.", "The rates, and the cross sections away from the peak, aren't checked.", "On 240 measured photoelectron bands up to 20 eV, of 50 small closed-shell molecules with no metal (matched in order), G₀W₀ is off by a mean of 0.24 eV (1.6%) and at most 1.0 eV, which passes the limit of 3% that was set beforehand. On 58 measured first bands of closed shells, many with heavy atoms, G₀W₀ is off by a mean of 0.15 eV (1.3%) and at most 0.5 eV, which passes the limit of 3% that was set beforehand. Radicals' aren't checked.", "On 16 measured polarisabilities (of hydrides, halides, three metallocenes and OsO4), ωB97M-V is off by a mean of 0.31 Å³ (3.6%), which passes the limit of 6% that was set beforehand, as do its trends. It had no case like this one, so this counts as unchecked."], "vertical_ionisation_energy_eV": {"ωB97M-V": 9.45, "PBE0-D3(BJ)": 9.43, "r²SCAN-D4": 9.4, "B2GP-PLYP-D3(BJ)": 9.45, "CCSD(T)": 9.5}, "Hartree–Fock_orbitals_[binding_eV,kinetic_eV,electrons]": [[10.1, 13.1, 4, "moved to the ionisation energy"], [11.6, 12.8, 2], [13.0, 11.9, 4], [18.5, 8.9, 2], [24.3, 9.5, 2]], "BEB_cross_section_Å²": {"10 eV": 0.257, "12 eV": 1.26, "15 eV": 3.32, "20 eV": 6.17, "30 eV": 9.34, "50 eV": 10.9, "70 eV": 10.6, "100 eV": 9.6, "200 eV": 6.86, "500 eV": 3.72, "1000 eV": 2.18}, "its_peak": {"eV": 53, "Å²": 10.9}, "BEB_rate_coefficient_for_Maxwellian_electrons_m³_per_s": {"kT = 2 eV": {"value": 6.1e-16, "with_the_methods'_highest_and_lowest_ionisation_energies": [5.9e-16, 6.3e-16]}, "kT = 3 eV": {"value": 4.2e-15, "with_the_methods'_highest_and_lowest_ionisation_energies": [4.2e-15, 4.3e-15]}, "kT = 5 eV": {"value": 2.3e-14, "with_the_methods'_highest_and_lowest_ionisation_energies": [2.3e-14, 2.3e-14]}, "kT = 10 eV": {"value": 9.9e-14, "with_the_methods'_highest_and_lowest_ionisation_energies": [9.9e-14, 1e-13]}}, "on_G₀W₀'s_levels": {"G₀W₀_levels_[binding_eV,kinetic_eV,electrons,make-up]": [[9.8, 13.4, 4, "92% I 5p"], [11.4, 12.9, 2, "66% I 5p"], [12.5, 12.0, 4, "55% H 1s, 36% Sn 5p"], [17.3, 8.9, 2, "47% Sn 5s, 37% H 1s"], [21.1, 9.7, 2, "83% I 5s"]], "BEB_cross_section_Å²": {"10 eV": 0.0643, "12 eV": 1.02, "15 eV": 3.18, "20 eV": 6.14, "30 eV": 9.5, "50 eV": 11.1, "70 eV": 10.8, "100 eV": 9.8, "200 eV": 7.0, "500 eV": 3.79, "1000 eV": 2.22}, "its_peak": {"eV": 53, "Å²": 11.1}, "BEB_rate_coefficient_for_Maxwellian_electrons_m³_per_s": {"kT = 2 eV": 5.2e-16, "kT = 3 eV": 3.9e-15, "kT = 5 eV": 2.2e-14, "kT = 10 eV": 9.9e-14}, "agreement": "Its first level, at 9.84 eV, is 1% above ωB97M-V's vertical ionisation energy without its spin–orbit shift. Its peak is 2% above that on Hartree–Fock's levels, and its rate at kT = 3 eV is 8% below theirs."}, "in_ωB97M-V": {"dipole_moment_D": 1.88, "mean_polarisability_Å³": 11.4}, "atoms_in_ωB97X-D3(BJ)_Å": "Sn 0.000 0.000 0.000; H -0.198 -1.163 -1.217; H -1.470 0.751 0.385; H 0.737 -0.661 1.376; I 1.616 1.862 -0.952", "run_times": ["ωB97X-D3(BJ) relaxations of a neutral species, with its vibrations, and its single points in four functionals and with spin–orbit coupling, and its ions at that structure, its Hartree–Fock orbitals and its dipole in small fields, in PySCF (5 atoms): 208 s on 4 vCPUs (AMD EPYC).", "ωB97X-D3(BJ) single points of a neutral and its cation, with the neutral's Hartree–Fock orbitals and G0W0 levels, in PySCF (5 atoms): 32 s on 4 vCPUs (Intel Xeon)."]}